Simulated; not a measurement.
{"formula": "GeSi", "space_group": "P6_3mc", "property": "orbital make-up of the electronic states", "method": {"name": "r²SCAN, with Löwdin's projections of the states", "program": "our DFT code", "known_error": "In our tests on 61 crystals, our DFT code and VASP agreed within 0.05 eV on a centre and 1 point on a share nine times in ten, but another choice of orbitals often changes a share by 10 to 60% of itself, and typically moves a centre by 0.1 eV, or by 0.3 for an early metal's d and 0.7 for a metal's p."}, "notes": ["Our DFT code projects the states on free atoms' orbitals, made orthogonal by Löwdin's method, and our own script averages over energy, so counts and shares are approximate.", "A shell's centre is the mean energy of the middle 80% of its filled states, over all its element's atoms, and its marks are the means around their 10% and 90% points. Its count includes its share of the bonds, so a formally empty shell has one too.", "Energies are from the valence-band top, and states are counted down to −17 eV. A shell may have gaps between its marks, so its centre is a mean and needn't be a level. Weight in a distant band can pull a mark far out, and the centre too.", "The shares of the highest filled and the lowest empty state are means over any states that are degenerate with them. Those within 0.3 eV can differ, since a flatter band nearby can outweigh that state.", "The rest of the states lies in shells that aren't named, such as most elements' outer s, or in no orbital, as between the atoms."], "caution": "The crystal's structure or ground state is in some doubt; see the notes after the results.", "structure": {"cell": {"a": 3.905, "c": 6.454}, "sites": [["Ge", "2b", "1/3", "2/3", 0], ["Si", "2b", "1/3", "2/3", 0.374]], "relaxed_in": "r²SCAN", "starting_structure": "a calculated one from the Materials Project"}, "values": {"filled_shells": {"Ge 4s": {"electrons_per_atom": 1.3, "centre_eV": -9.67, "lower_mark_eV": -12.0, "upper_mark_eV": -5.3}, "Ge 4p": {"electrons_per_atom": 2.8, "centre_eV": -3.98, "lower_mark_eV": -8.7, "upper_mark_eV": -1.6}, "Si 3p": {"electrons_per_atom": 2.7, "centre_eV": -4.04, "lower_mark_eV": -9.7, "upper_mark_eV": -1.7}}, "shares_within_0.3_eV_of_the_valence_band_top_percent": {"Ge 4p": 54, "Si 3p": 44, "the rest": 2}, "shares_within_0.3_eV_of_the_conduction_band_bottom_percent": {"Si 3p": 29, "Ge 4p": 22, "Ge 4s": 19, "the rest": 30}, "shares_of_the_highest_filled_state_percent": {"Ge 4p": 55, "Si 3p": 43, "the rest": 2}, "shares_of_the_lowest_empty_state_percent": {"Si 3p": 29, "Ge 4p": 23, "Ge 4s": 16, "the rest": 32}}, "ground_state": {"method": "r²SCAN", "program": "our DFT code", "energy_above_hull_meV_per_atom": 28, "magnetic_order": "none"}, "notes_on_the_results": {"notes": ["The remaining notes are on the crystal's structure and ground state.", "Another structure of this formula, one from the Materials Project in space group P2_1, lies 19 meV per atom below the crystal.", "At its size, the gap in r²SCAN is typically 20 to 40% too narrow, by our tests, and can be under half the real one."]}, "run_times": {"this_property": ["Our DFT code, r²SCAN single point with density of states (4 atoms, 405 k-points, 2,304-point k-mesh for the density of states): 12 s on 4 vCPUs (AMD EPYC)."]}}